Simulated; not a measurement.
{"formula": "ZnS", "space_group": "P3m1", "property": "surface energy and band edges", "of": {"face": "(1 1 -2 0)", "termination": "ZnS, with ZnS at 1.90 Å beneath it as cut"}, "method": {"name": "r²SCAN on a slab, with HSE06 for the band edges that are marked so", "program": "dft", "known_error": "In our tests on ten faces, ionisation energies were on average 0.4 eV off in HSE06 and 0.8 in r²SCAN, and up to 1.1 and 1.7 too low (MgO), and seven faces' affinities 0.3 and 0.4 eV off on average, and up to 0.9 and 1.2; the surface energy is untested."}, "notes": ["The cut breaks 9.7 Zn–S (2.33 Å) bonds per nm², for the two new faces together.", "The slab is bare and stoichiometric. A learned potential (PET-OMat) chose its cut and starting positions, from which r²SCAN relaxed it, with its middle held. A reconstruction may have been missed.", "The remaining notes are on the crystal's structure and ground state.", "The gap in r²SCAN is typically 20 to 30% too narrow, by our tests."], "values": {"surface_energy_J_per_m2": 0.54, "ionisation_energy_eV": 6.33, "electron_affinity_eV": 3.61, "ionisation_energy_hse06_eV": 6.78, "electron_affinity_hse06_eV": 3.39, "gap_at_face_eV": 2.72, "tensile_surface_stress_averaged_over_directions_N_per_m": 0.2, "outer_atoms_move_out_from_slab_middle_A": {"Zn": -0.43, "S": 0.12}}, "measured": ["Measured on ZnS (cubic, F-43m): electron affinity 3.9 eV (298 K).", "Measured on ZnS (phase not stated): electron affinity 3.8 eV.", "Measured on ZnS (phase not stated): electron affinity 3.9 eV (300 K).", "Measured on ZnS (phase not stated): ionisation energy 7.6 eV.", "Measured on ZnS (phase not stated): ionisation energy 7.5 eV."], "structure": {"cell": {"a": 3.81, "c": 31.133}, "sites": [["Zn", "1a", 0, 0, 0], ["Zn", "1a", 0, 0, 0.2002], ["Zn", "1a", 0, 0, 0.4004], ["Zn", "1a", 0, 0, 0.7002], ["Zn", "1b", "1/3", "2/3", 0.1001], ["Zn", "1b", "1/3", "2/3", 0.5003], ["Zn", "1b", "1/3", "2/3", 0.8001], ["Zn", "1c", "2/3", "1/3", 0.3003], ["Zn", "1c", "2/3", "1/3", 0.6002], ["Zn", "1c", "2/3", "1/3", 0.9001], ["S", "1a", 0, 0, 0.0749], ["S", "1a", 0, 0, 0.2751], ["S", "1a", 0, 0, 0.4753], ["S", "1a", 0, 0, 0.7751], ["S", "1b", "1/3", "2/3", 0.1752], ["S", "1b", "1/3", "2/3", 0.5752], ["S", "1b", "1/3", "2/3", 0.8751], ["S", "1c", "2/3", "1/3", 0.3753], ["S", "1c", "2/3", "1/3", 0.6752], ["S", "1c", "2/3", "1/3", 0.975]], "relaxed_in": "r²SCAN", "starting_structure": "a calculated one from the Materials Project", "slab": {"atoms": 180, "thickness_A": 17.1, "surface_cell": {"a": 6.6, "b": 31.13, "gamma": 90.0}}}, "ground_state": {"method": "r²SCAN", "program": "dft", "energy_above_hull_meV_per_atom": 0, "magnetic_order": "none"}, "run_times": {"this_property": ["The learned potential PET-OMat, first guess at the structure, which DFT may not use (20 atoms): 9 s on 4 vCPUs (AMD EPYC).", "The learned potential PET-OMat, screening and relaxations of candidate slabs, 6 runs: from 77 s (at most 128 atoms, 1 face) to 4.7 min (at most 200 atoms, 3 faces) on 16 vCPUs (AMD EPYC), summing to 13 min.", "r²SCAN relaxation in a fixed cell, 2 runs (3 k-points, cell with vacuum): 54 s (120 atoms, 3 steps) and 2.0 min (180 atoms, 4 steps) on 16 vCPUs (AMD EPYC).", "r²SCAN single point, 23 runs: from 11 s (20 atoms, 52 k-points) to 21 min (180 atoms, 18 k-points, cell with vacuum) on 16 vCPUs (AMD EPYC), summing to 2.7 h.", "r²SCAN single point, 3 runs (20 atoms): from 23 s to 37 s (both of those: 52 k-points) on 4 vCPUs (AMD EPYC), summing to 89 s.", "r²SCAN single point with band energies (180 atoms, 4 k-points, bands at 11 k-points, cell with vacuum): 8.1 min on 16 vCPUs (AMD EPYC).", "r²SCAN single point with band energies (20 atoms, 36 k-points, bands at 1 k-point): 11 s on 4 vCPUs (AMD EPYC).", "HSE06 single point (20 atoms, 36 k-points): 28 s on 16 vCPUs (AMD EPYC).", "HSE06 single point (120 atoms, 2 k-points, cell with vacuum): 5.0 min on 16 vCPUs (AMD EPYC).", "Together these used 51 vCPU-hours.", "These runs were for 8 cuts of its faces together."]}}